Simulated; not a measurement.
{"formula": "Rb4Mn3Cl10", "space_group": "I4/mmm", "property": "relaxed structure and formation energy", "method": {"name": "r²SCAN+U+rVV10 (U = 1.7 eV on Mn)", "program": "dft", "known_error": "On oxides and halides with a U in our tests, it missed measured formation enthalpies by 0.03 eV per atom and volumes by 2% on average. Its competing phases and elements may have used any of our builds. Put on one zero, their energies agreed within 0.13 meV per atom in nine of ten, but about one magnetic run in fifty ended in another state."}, "notes": ["A learned potential took the relaxation's first steps, and DFT finished it. No distortion of lower symmetry was looked for, except any that an order of spins or orbitals brings, so the crystal may be unstable against one.", "The hull is built from a list of measured and predicted phases of these elements, in the same method. Most of those were relaxed by a learned potential and then loosely by DFT, which in a few left the potential's cell as it was.", "The energies of the metals with a U, and of O₂, F₂ and Cl₂, each have a shift that is fitted to measured formation enthalpies.", "A label such as Rb1 counts that element's sites, in the structure's order.", "The formation energy is relative to bcc Rb, Mn's fitted energy and Cl₂'s fitted energy.", "Our list of phases has no other structure of this formula, so none was compared.", "Its gap is called direct or indirect in the zone of the magnetic cell, which is twice as large as the crystal's primitive cell and folds its bands.", "In our tests on five chlorides and bromides, the gap in r²SCAN with a U was up to 1.5 eV too narrow.", "r²SCAN+U+rVV10 can choose the wrong magnetic order, or give one to a crystal that really has none."], "structure": {"cell": {"a": 5.033, "c": 36.095}, "sites": [["Rb", "4e", 0, 0, 0.2996], ["Rb", "4e", 0, 0, 0.4318], ["Mn", "2a", 0, 0, 0], ["Mn", "4e", 0, 0, 0.141], ["Cl", "4c", 0, 0.5, 0], ["Cl", "4e", 0, 0, 0.0698], ["Cl", "4e", 0, 0, 0.21], ["Cl", "8g", 0, 0.5, 0.1379]], "relaxed_in": "r²SCAN+U+rVV10 (U = 1.7 eV on Mn)", "before_relaxation": {"source": "a calculated one from the Alexandria database", "space_group": "I4/mmm", "cell": {"a": 5.103, "c": 36.607}, "sites": [["Rb", "4e", 0, 0, 0.2996], ["Rb", "4e", 0, 0, 0.432], ["Mn", "2a", 0, 0, 0], ["Mn", "4e", 0, 0, 0.1406], ["Cl", "4c", 0, 0.5, 0], ["Cl", "4e", 0, 0, 0.0695], ["Cl", "4e", 0, 0, 0.2085], ["Cl", "8g", 0, 0.5, 0.138]]}}, "values": {"formation_energy_eV_per_atom": -1.975, "energy_above_hull_meV_per_atom": 0, "band_gap_eV": 4.65, "gap_is_direct": false, "least_direct_gap_eV": 4.75, "density_g_per_cm3": 3.13, "volume_Å3_per_atom": 26.89, "magnetic_order": "antiferromagnetic", "kind_of_order_is_decided_in_this_method": true, "net_moment_μB_per_formula_unit": 0.0, "dimensions_of_bonding": 3, "is_polar": false, "nearest_neighbours_Å": {"Mn–Cl": 2.49, "Rb–Cl": 3.23}, "neighbours": {"Rb1": "9 Cl (1 at 3.23, 4 at 3.38 and 4 at 3.58 Å)", "Rb2": "12 Cl (4 at 3.52 and 8 at 3.56 Å) [RbCl₁₂ cuboctahedron]", "Mn1 and Mn2": "6 Cl at 2.49 to 2.57 Å [MnCl₆ octahedron]", "Cl1, Cl2 and Cl4": "2 Mn at 2.52 to 2.57 Å (175 to 180° apart) and 4 Rb at 3.38 to 3.56 Å", "Cl3": "1 Mn at 2.49 Å and 5 Rb (1 at 3.23 and 4 at 3.58 Å)"}, "lowest_mixture_of_other_formulas": [{"formula": "Rb3Mn2Cl7", "space_group": "I4/mmm", "share_of_atoms": 0.706, "formation_energy_eV_per_atom": -1.992, "structure_is_from": "the Materials Project"}, {"formula": "RbMnCl3", "space_group": "P6_3/mmc", "share_of_atoms": 0.294, "formation_energy_eV_per_atom": -1.933, "structure_is_from": "the Materials Project"}], "energy_above_that_mixture_meV_per_atom": -1}, "notes_on_the_results": {"notes": ["Through its 6 Cl, Mn1 shares corners with 6 Mn (Mn–Cl–Mn 180°). Through its 6 Cl, Mn2 shares corners with 5 Mn (Mn–Cl–Mn 175 to 180°). That count leaves out Rb.", "The relaxed crystal is itself among the listed phases, one from Alexandria.", "Occupations of the d shells' natural orbitals, out of 1 for each spin, with U = 1.7 eV on Mn: Mn1, majority 1.00 × 3, 0.99 × 2 and minority 0.10 × 2, 0.03 × 3; Mn2, majority 1.00 × 3, 0.99 × 2 and minority 0.10 × 2, 0.03 × 3."]}, "run_times": {"relaxation_and_ground_state": ["The learned potential PET-OMat, first guess at the structure, which DFT may not use (17 atoms): 10 s on 4 vCPUs (AMD EPYC).", "r²SCAN+U+rVV10 single point, 5 runs (17 atoms, spin-polarised): from 9 s to 17 s (both of those: 25 k-points, light settings) on 4 vCPUs (AMD EPYC), summing to 64 s.", "r²SCAN+U+rVV10 single point, 9 runs (spin-polarised): from 7 s (17 atoms, 4×4×4 k-mesh, light settings) to 34 s (34 atoms, 42 k-points) on 16 vCPUs, summing to 2.3 min.", "r²SCAN+U+rVV10 relaxation (17 atoms, 25 k-points, spin-polarised, 5 steps): 14 s on 16 vCPUs (AMD EPYC).", "r²SCAN+U+rVV10 single point with band energies, 3 runs (34 atoms, 42 k-points, spin-polarised): from 18 s (bands at 10 k-points) to 70 s (bands at 28 k-points) on 16 vCPUs (AMD EPYC), summing to 2.5 min.", "Together these used 85 vCPU-minutes."]}}